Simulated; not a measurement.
{"formula": "Ti6GaSb", "space_group": "Amm2", "property": "Mössbauer parameters", "of": {"nucleus": "121Sb"}, "method": {"name": "r²SCAN", "program": "dft", "known_error": "In our tests its isomer shifts missed 16 measured ones by 0.5 mm/s on average, and its quadrupole couplings missed 83 measured ones of various elements, three of them Sb's, by 10% in the median."}, "notes": ["The parameters are for atoms at rest. Velocities are for the γ ray of 37.13 keV. The coupling is eQVzz, for the ground level's tabulated quadrupole moment Q of −543 mb (Stone, IAEA, INDC(NDS)-0833, 2021).", "The hyperfine field rests on the calculated magnetic order, leaves out its orbital and dipolar parts, and isn't given as a value. At Sb in Pd₂MnSb it was 15% too large (Phys. Rev. C 13, OSTI 7362589).", "The isomer shift is against InSb, from the density at the nucleus by a straight line that is fitted to the measured shifts of 16 sites. In our tests that line put InSb itself at +0.47 mm/s, and not at zero. How well it ranks similar crystals hasn't been tested.", "Spin–orbit coupling is left out, which can move the gradients at and beside Sb. In our tests it moved some heavy elements' by next to nothing, and Bi's in Bi₂Se₃ by over half.", "The gradients are those of the magnetic state, whose order, uneven filling of the orbitals or slight distortion can give a site a gradient or an asymmetry that the structure's symmetry forbids.", "The remaining notes are on the crystal's structure and ground state.", "r²SCAN can give a metal moments that are too large, or that the real one lacks, and can choose the wrong order."], "structure": {"cell": {"a": 4.672, "b": 6.155, "c": 9.501}, "sites": [["Ti", "2a", 0, 0, 0], ["Ti", "2b", 0.5, 0, 0.261], ["Ti", "4d", 0, 0.2333, 0.7239], ["Ti", "4e", 0.5, 0.2231, 0.5359], ["Ga", "2a", 0, 0, 0.4593], ["Sb", "2b", 0.5, 0, 0.8017]], "relaxed_in": "r²SCAN", "starting_structure": "a calculated one from the Alexandria database"}, "values": {"sites": {"Sb": {"isomer_shift_mm_per_s": 2.79, "quadrupole_coupling_mm_per_s": -1.89, "Vzz_1e21_V_per_m2": 4.31, "asymmetry": 0.12, "Vzz_axis": "along b (towards a neighbouring Ti)", "contact_hyperfine_field_T": null}}}, "ground_state": {"method": "r²SCAN", "program": "dft", "energy_above_hull_meV_per_atom": 14, "magnetic_order": "antiferromagnetic"}, "notes_on_the_results": {"notes": ["At Sb the calculation gives a contact hyperfine field of size 1.3 T.", "By Löwdin's projections, Sb's valence shell holds 1.49 s and 3.88 p electrons, of which the p orbital along the axis of Vzz holds 1.28 electrons, and the two across it 1.30 each on average. These counts move charge from anions to cations, so they compare only between sites with like neighbours, and to about 0.03 electron. In our tests an imbalance of under 0.2 electron followed the gradient poorly. In a few test crystals an s electron was worth about −19 mm/s of shift, and a p electron +1."]}, "run_times": {"this_property": ["r²SCAN single point with electric field gradients, 2 runs (16 atoms, spin-polarised): 1.9 min (320 k-points) and 5.2 min (700 k-points) on 16 vCPUs (AMD EPYC).", "r²SCAN single point (16 atoms, 336 k-points, spin-polarised): 2.5 min on 16 vCPUs (AMD EPYC).", "Together these used 2.6 vCPU-hours."]}}